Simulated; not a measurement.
{"formula": "K7PbBi2B15O30", "space_group": "R32", "property": "elastic stiffness", "method": {"name": "r²SCAN, from the stresses under small strains with the atoms relaxed, at 0 K", "program": "dft", "known_error": "In our tests of r²SCAN on semiconductors and insulators without moments, the bulk modulus was typically 6% from the measured one (167 crystals), and the shear modulus 4%, mostly too high (57)."}, "notes": ["The values leave out spin–orbit coupling.", "The remaining notes are on the crystal's structure and ground state.", "With spin–orbit coupling a gap in r²SCAN is usually too narrow, so it needn't be nearer the real one than the gap without."], "caution": "Some of these results are doubtful; see the notes after them.", "structure": {"cell": {"a": 13.327, "c": 15.397}, "sites": [["K", "3a", 0, 0, 0], ["K", "9d", 0.4878, 0, 0], ["K", "9e", 0.4721, 0, 0.5], ["Pb", "3b", 0, 0, 0.5], ["Bi", "6c", 0, 0, 0.265], ["B", "9d", 0.7485, 0, 0], ["B", "18f", 0.083, 0.557, 0.2839], ["B", "18f", 0.0971, 0.5634, 0.7993], ["O", "18f", 0.0094, 0.8186, 0.0771], ["O", "18f", 0.0185, 0.4952, 0.2117], ["O", "18f", 0.034, 0.5974, 0.3432], ["O", "18f", 0.0493, 0.1434, 0.6265], ["O", "18f", 0.0579, 0.1766, 0.1958]], "relaxed_in": "r²SCAN", "starting_structure": "a calculated one from the Materials Cloud three-dimensional crystals database, as copied in the data set Massive Atomic Diversity"}, "values": {"bulk_modulus_GPa": null, "shear_modulus_GPa": null, "young_modulus_GPa": null, "poisson_ratio": null, "elastically_stable": null, "elastic_constants_GPa": null, "density_g_per_cm3": 3.24}, "ground_state": {"method": "r²SCAN", "program": "dft", "energy_above_hull_meV_per_atom": 19, "magnetic_order": "none"}, "notes_on_the_results": {"notes": ["A strain of about 1% moves atoms by up to 0.46 Å, too far for the stresses to be taken as linear in it, so there are no reliable elastic constants. The crystal is very soft along that motion, or unstable. Atoms of the site O2, counting that element's sites in the structure's order, move furthest, one of them roughly along [111], under the strain ε₁ = −0.2%, ε₂ = −0.8%, ε₆ = −0.9% (x along a and y in the plane of a and b).", "A linear fit to the stresses all the same gives, in GPa, C₁₁ = 7.5, C₁₂ = 47.3, C₁₃ = 37.9, C₃₃ = 67.7, C₄₄ = 18.8, C₁₄ = 23.1 (atoms relaxed under strains of about 1%, x along a and y in the plane of a and b). By those the crystal would be mechanically unstable, but such a fit can't show that it is. These numbers may be far off, and don't count as results.", "The remaining notes are on the crystal's structure and ground state.", "The ground state's band edges weren't searched for again with spin–orbit coupling, so its gap with that may be too wide.", "Without spin–orbit coupling, a wide gap in r²SCAN of an oxide of Bi is typically within about 10% of the measured edge of absorption."]}, "run_times": {"this_property": ["r²SCAN relaxation in a fixed cell for the elastic constants, 4 runs (55 atoms, 32 k-points): from 2.1 min (11 steps) to 3.3 min (15 steps) on 16 vCPUs (AMD EPYC), summing to 10 min."]}}